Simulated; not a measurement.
{"formula": "C2H9NO6P2", "space_group": "P-1", "property": "effective masses", "method": {"name": "r²SCAN+rVV10 without spin–orbit coupling or phonons, as the bare bands' conductivity masses, averaged over each edge's carriers at 300 K", "program": "The DFT code and BoltzTraP2 26.3.1", "known_error": "We have no test on bands as narrow as its holes', whose masses depend strongly on the functional, and whose real carriers often hop as small polarons, while in our tests the electrons' masses of 12 semiconductors were 8% off HSE06's."}, "notes": ["A carrier's mass is the harmonic mean over directions.", "The distance to the next band is the least at one k-point, among the states within 0.1 eV of the edge.", "Coordinates of k are in the reciprocal axes of the conventional cell.", "The remaining notes are on the crystal's structure and ground state.", "The gap in r²SCAN+rVV10 is typically 20 to 30% too narrow, by our tests."], "caution": "Some of these results are doubtful; see the notes after them.", "structure": {"cell": {"a": 5.51, "b": 5.865, "c": 11.196, "alpha": 83.16, "beta": 82.23, "gamma": 76.93}, "sites": [["C", "2i", 0.1104, 0.8265, 0.6396], ["C", "2i", 0.2004, 0.6448, 0.7425], ["H", "1a", 0, 0, 0], ["H", "1e", 0.5, 0.5, 0], ["H", "2i", 0.0352, 0.3953, 0.8621], ["H", "2i", 0.0524, 0.0443, 0.3267], ["H", "2i", 0.0585, 0.7421, 0.5678], ["H", "2i", 0.0633, 0.5517, 0.2752], ["H", "2i", 0.1695, 0.3561, 0.1774], ["H", "2i", 0.2585, 0.9181, 0.6023], ["H", "2i", 0.338, 0.3536, 0.5138], ["H", "2i", 0.4543, 0.9288, 0.1956], ["P", "2i", 0.2852, 0.7785, 0.8684], ["P", "2i", 0.4631, 0.4199, 0.6812], ["O", "2i", 0.075, 0.9924, 0.8942], ["O", "2i", 0.2933, 0.5894, 0.9749], ["O", "2i", 0.3391, 0.2846, 0.6029], ["O", "2i", 0.3368, 0.4668, 0.3889], ["O", "2i", 0.4427, 0.7457, 0.2108], ["O", "2i", 0.4624, 0.1579, 0.1742], ["N", "2i", 0.0091, 0.4772, 0.2073]], "relaxed_in": "r²SCAN+rVV10", "starting_structure": "a measured one from the Crystallography Open Database"}, "values": {"electron_mass_mₑ": 0.77, "electron_masses_by_direction_mₑ": {"at 27° from [1−1−1]": 0.64, "at 22° from a": 0.8, "at 10° from [1−11]": 0.92}, "electron_mass_within_layers_mₑ": 0.75, "electron_density_of_states_mass_mₑ": 0.77, "effective_density_of_conduction_states_at_300_K_per_cm3": 1.7e+19, "conduction_bottom_at": "Γ", "distance_to_the_next_conduction_band_eV": 0.64, "hole_mass_mₑ": 3.4, "hole_masses_by_direction_mₑ": {"at 13° from the normal to the bc plane": 1.7, "at 22° from b": 5.0, "at 19° from the normal to the ab plane": 11}, "hole_mass_within_layers_mₑ": 2.6, "hole_density_of_states_mass_mₑ": 4.8, "effective_density_of_valence_states_at_300_K_per_cm3": 2.6e+20, "valence_top_at": "zone-boundary point k = (0, 0.5, 0.5)", "distance_to_the_next_valence_band_eV": 0.01}, "ground_state": {"method": "r²SCAN+rVV10", "program": "dft", "energy_above_hull_meV_per_atom": 76, "magnetic_order": "none"}, "notes_on_the_results": {"notes": ["HSE06 puts the valence top at zone-boundary point k = (0, 0.5, 0), so the holes' masses may differ from these."]}, "run_times": {"this_property": ["r²SCAN+rVV10 single point with band energies, 5 runs (40 atoms, 32 k-points): from 13 s (bands at 85 k-points) to 27 s (bands at 320 k-points) on 16 vCPUs (AMD EPYC), summing to 1.8 min.", "BoltzTraP2, band interpolation and Boltzmann transport (40 atoms, 6 bands, 608 irreducible k-points): 7 s on 4 vCPUs (Intel Xeon).", "Together these used 28 vCPU-minutes."]}}